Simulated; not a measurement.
{"formula": "YAl3(BO3)4", "space_group": "R32", "property": "the elastic constants, and the bulk, shear and Young's moduli", "method": {"name": "small strains, starting from the crystal as relaxed in r²SCAN", "program": "our DFT code", "run_in": "r²SCAN", "as_run": ["Our DFT code strained the relaxed crystal, in r²SCAN."], "by_quantity": ["bulk modulus: r²SCAN, Hill's mean"], "in_general": "The cell is strained slightly along each independent direction, its atoms are relaxed, and the elastic constants are read from the stresses, in the ground state's own method and magnetic order. The moduli are Hill's means for a dense polycrystal at 0 K. They say how a perfect crystal gives at first, and nothing of when it yields or breaks. Our DFT code, VASP or ABINIT gives the forces and stresses, and our own scripts fit the constants to them. Outside our DFT code they also relax the atoms, and they correct VASP's stress for its cutoff."}, "notes": ["Our DFT code strained the relaxed crystal, in r²SCAN."], "values": {"bulk_modulus_in_GPa": 205, "shear_modulus_in_GPa": 92, "Young's_modulus_in_GPa": 239}, "structure": {"cell": {"a": 9.286, "c": 7.224}, "sites": [["Y", "3a", 0, 0, 0], ["Al", "9d", 0.4441, 0, 0], ["B", "3b", 0, 0, 0.5], ["B", "9e", 0.557, 0, 0.5], ["O", "9e", 0.1488, 0, 0.5], ["O", "9e", 0.4087, 0, 0.5], ["O", "18f", 0.0332, 0.816, 0.1881]], "relaxed_in": "r²SCAN", "starting_structure": "a calculated one from the Materials Project"}, "notes_on_the_results": {"notes": ["Elastic constants in GPa (atoms relaxed under strains of about 1%, x along a and y in the plane of a and b): C₁₁ = 418, C₁₂ = 212, C₁₃ = 98.5, C₃₃ = 275, C₄₄ = 75.4, C₁₄ = 25.1.", "A polycrystal, by Hill's mean: bulk modulus 205 GPa, shear modulus 91.6 GPa, Young's modulus 239 GPa, Poisson's ratio 0.31."]}, "run_times": {"this_calculation": ["Our DFT code, r²SCAN relaxation in a fixed cell for the elastic constants, 5 runs (20 atoms, 100 k-points): from 7 s (4 steps) to 37 s (7 steps) on 16 vCPUs (AMD EPYC), summing to 1.8 min."]}}